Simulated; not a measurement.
{"formula": "Na3ScPu2Te6", "space_group": "C2/m", "property": "magnetic ordering temperature, exchange couplings and magnons", "method": {"name": "r²SCAN+rVV10 fit to collinear orders' energies, with a classical Monte Carlo", "program": "The DFT code and UppASD 6.0.2", "known_error": "Our tests had too few crystals with such spins to give its error."}, "notes": ["The couplings are from the energies of collinear orders, with the relaxed crystal held. 19 runs were made, in cells of up to 24 atoms. The k-meshes have 30 to 60 points.", "The Curie–Weiss temperature is much rougher than an ordering temperature, and can have the wrong sign where couplings compete.", "With the same couplings, quantum spins S would have mean-field and Curie–Weiss temperatures (S + 1)/S times as large as these classical ones.", "The remaining notes are on the crystal's structure and ground state.", "A partly filled 5f shell has several states in r²SCAN, and a calculation can end in one that is up to 0.1 eV per atom above the lowest, with another gap and another ranking of the magnetic orders.", "With moments on an open 5f shell, the gap in r²SCAN+rVV10 was typically one to two thirds of HSE06's in our tests, both without spin–orbit coupling, which may narrow them.", "r²SCAN+rVV10 can choose the wrong magnetic order, or give one to a crystal that really has none."], "caution": "Some of these results are doubtful; see the notes after them.", "structure": {"cell": {"a": 7.616, "b": 13.349, "c": 7.789, "beta": 109.43}, "sites": [["Na", "2a", 0, 0, 0], ["Na", "4g", 0, 0.3277, 0], ["Sc", "2d", 0, 0.5, 0.5], ["Pu", "4h", 0, 0.1658, 0.5], ["Te", "4i", 0.2616, 0, 0.7346], ["Te", "8j", 0.2362, 0.3415, 0.7332]], "relaxed_in": "r²SCAN+rVV10", "starting_structure": "a calculated one from the Alexandria database"}, "values": {"neel_temperature_K": null}, "ground_state": {"method": "r²SCAN+rVV10", "program": "dft", "energy_above_hull_meV_per_atom": 6, "magnetic_order": "antiferromagnetic"}, "notes_on_the_results": {"notes": ["The fit is too poor for any of the figures below to be given as a value. Such a misfit comes from couplings of more than two spins, from orbitals that are filled differently in different orders, or from longer couplings than could be fitted.", "They are fitted to E = −Σ J e·e over pairs of unit vectors, so a positive J favours parallel spins. There are 7 couplings, out to 8.8 Å, which take in those of longer bonds. Of the couplings, 6 are too small to tell from none, and taken as none. The fit misses the energies by 2.5 meV per spin, where those energies span 8.0 meV per spin. The spins are Pu 5.0 μB, by the orders' net moments. Spin–orbit coupling is left out, and the functional describes the f moments of Pu badly, so what follows may be far from the truth.", "The chief couplings in meV, each with the first atom's number of such neighbours: Pu–Pu +1.76 (2 at 4.42 Å).", "All of one atom's couplings add up to: Pu +3.51 meV.", "In the model this order is stable against every small turn, so no spiral, canting or other order lies lower.", "In a classical Monte Carlo (UppASD) it orders at 0.36 K, against 14 K in mean field. Its couplings of over a twentieth of the strongest join the spins only into chains. The Monte Carlo's figure then rests on what little holds the order together, and on the shape of the sample that was simulated, so it isn't given as a value. Whether and where the real crystal orders would also depend on quantum fluctuations and on the anisotropy, which is left out. The Curie–Weiss temperature is +14 K for these classical spins.", "Magnons, by UppASD's linear spin-wave theory without anisotropy: their band is 2.8 meV wide, and a softer mode lies below the long waves, so no speed is given for them.", "The remaining notes are on the crystal's structure and ground state.", "The ground state's moments on plutonium are the spins alone, without the orbital moments that spin–orbit coupling brings. The real moments on plutonium, and their order, may be quite different, or they may vanish.", "The ground state's band edges weren't searched for again with spin–orbit coupling, so its gap with that may be too wide."]}, "run_times": {"this_property": ["r²SCAN+rVV10 single point, 19 runs (spin-polarised): from 68 s (12 atoms, 60 k-points) to 38 min (24 atoms, 32 k-points) on 16 vCPUs, summing to 2.7 h.", "UppASD, classical Heisenberg Monte Carlo temperature scan with the model's ground state and spin waves (4 spins and 4 couplings per cell, supercells of some thousands of spins): 15 s on 16 vCPUs (Intel Xeon).", "Together these used 44 vCPU-hours."]}}